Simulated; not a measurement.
{"formula": "Cr4SnSe8", "space_group": "R-3m", "property": "relaxed structure and formation energy", "method": {"name": "r²SCAN", "program": "dft", "known_error": "On magnetic metals in our tests, it missed measured formation enthalpies by 0.08 eV per atom and volumes by 2% on average. Its competing phases and elements may have used any of our builds. Put on one zero, their energies agreed within 0.13 meV per atom in nine of ten, but about one magnetic run in fifty ended in another state."}, "notes": ["A learned potential took the relaxation's first steps, and DFT finished it. No distortion of lower symmetry was looked for, except any that an order of spins or orbitals brings, so the crystal may be unstable against one.", "The values with spin–orbit coupling rest on a further run, with no atom moved and the spins started along c. All the others leave it out.", "The hull is built from a list of measured and predicted phases of these elements, in the same method. Most of those were relaxed by a learned potential and then loosely by DFT, which in a few left the potential's cell as it was.", "In our tests the cohesive energies of 22 transition metals missed by 0.4 eV per atom on average, and a compound carries its elements' errors in proportion.", "The states at the Fermi level are averaged over about 0.1 eV.", "A label such as Cr1 counts that element's sites, in the structure's order.", "The formation energy is relative to antiferromagnetic bcc Cr, grey Sn and trigonal Se.", "Our list of phases has no other structure of this formula, so none was compared.", "Without a U, r²SCAN can turn an insulating sulfide or selenide with moments into a metal, as r²SCAN did GaV₄S₈ in our tests, though most such metals had no gap in HSE06 either.", "r²SCAN can give a metal moments that are too large, or that the real one lacks, and can choose the wrong order."], "caution": "Some of these results are doubtful; see the notes after them.", "values": {"formation_energy_eV_per_atom": -0.677, "energy_above_hull_meV_per_atom": 63, "cohesive_energy_eV_per_atom": 3.56, "band_gap_eV": 0.0, "states_at_fermi_level_per_eV_per_atom": 0.37, "unenhanced_sommerfeld_coefficient_mJ_per_K2_per_mol_of_atoms": 0.87, "density_g_per_cm3": 5.29, "volume_Å3_per_atom": 23.14, "magnetic_order": "antiferromagnetic", "kind_of_order_is_decided_in_this_method": false, "net_moment_μB_per_formula_unit": 0.0, "formation_energy_with_spin_orbit_eV_per_atom": -0.677, "band_gap_with_spin_orbit_eV": 0.0, "states_at_fermi_level_with_spin_orbit_per_eV_per_atom": 0.38, "dimensions_of_bonding": 3, "is_polar": false, "nearest_neighbours_Å": {"Cr–Se": 2.53, "Sn–Se": 2.81}, "neighbours": {"Cr1": "6 Se at 2.54 Å [CrSe₆ octahedron]", "Cr2": "6 Se (4 at 2.53 and 2 at 2.54 Å) [CrSe₆ octahedron]", "Sn": "6 Se at 2.81 Å [SnSe₆ octahedron, angles 80 to 100°]", "Se1": "3 Cr at 2.54 Å", "Se2": "3 Cr (2 at 2.53 and 1 at 2.54 Å) and 1 Sn at 2.81 Å"}, "shortest_distances_of_other_pairs_Å": {"Cr–Cr": 3.63, "Cr–Sn": 3.91}, "lowest_mixture_of_other_formulas": [{"formula": "Cr2Se3", "space_group": "R-3", "share_of_atoms": 0.769, "formation_energy_eV_per_atom": -0.834, "structure_is_from": "the Materials Project"}, {"formula": "SnSe2", "space_group": "P-3m1", "share_of_atoms": 0.231, "formation_energy_eV_per_atom": -0.426, "structure_is_from": "the Materials Project"}], "energy_above_that_mixture_meV_per_atom": 63}, "structure": {"cell": {"a": 7.252, "c": 19.818}, "sites": [["Cr", "3a", 0, 0, 0], ["Cr", "9e", 0.5, 0, 0], ["Sn", "3b", 0, 0, 0.5], ["Se", "6c", 0, 0, 0.2606], ["Se", "18h", 0.166, 0.834, 0.5949]], "relaxed_in": "r²SCAN", "before_relaxation": {"source": "a calculated one from the Alexandria database", "space_group": "R-3m", "cell": {"a": 7.192, "c": 21.035}, "sites": [["Cr", "3a", 0, 0, 0], ["Cr", "9e", 0.5, 0, 0], ["Sn", "3b", 0, 0, 0.5], ["Se", "6c", 0, 0, 0.2651], ["Se", "18h", 0.1662, 0.8338, 0.5984]]}}, "notes_on_the_results": {"notes": ["Through its 6 Se, Cr1 shares edges with 6 Cr, and corners with 6 Sn. Through its 6 Se, Cr2 shares edges with 6 Cr and 2 Sn. Through its 6 Se, Sn shares edges with 6 Cr, and corners with 6 Cr.", "The relaxed crystal is itself among the listed phases, one from Alexandria.", "The magnetic order is undecided, since the lowest states are too close to rank with confidence."]}, "run_times": {"relaxation_and_ground_state": ["The learned potential PET-OMat, first guess at the structure, which DFT may not use (13 atoms): 12 s on 4 vCPUs (AMD EPYC).", "r²SCAN single point, 2 runs (13 atoms): 16 s (50 k-points, spin-polarised) and 16 s (196 k-points, light settings) on 4 vCPUs (AMD EPYC).", "r²SCAN single point, 17 runs (spin-polarised): from 8 s (13 atoms, 256 k-points, light settings) to 80 s (26 atoms, 200 k-points) on 16 vCPUs (AMD EPYC), summing to 6.9 min.", "r²SCAN relaxation, 4 runs (spin-polarised, 6 steps): from 18 s (13 atoms, 5×5×5 k-mesh) to 79 s (26 atoms, 72 k-points) on 16 vCPUs (AMD EPYC), summing to 2.4 min.", "r²SCAN single point with band energies (26 atoms, 200 k-points, bands at 48 k-points, spin-polarised): 63 s on 16 vCPUs (AMD EPYC).", "r²SCAN single point with density of states (26 atoms, 32 k-points, 256-point k-mesh for the density of states, spin-polarised): 33 s on 16 vCPUs (AMD EPYC).", "r²SCAN+SOC single point with density of states (26 atoms, 32 k-points, 256-point k-mesh for the density of states): 92 s on 16 vCPUs (AMD EPYC).", "Together these used 3.4 vCPU-hours."]}}